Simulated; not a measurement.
{"formula": "PdPt", "space_group": "Pmmn", "property": "orbital make-up of the electronic states", "method": {"name": "r²SCAN, with Löwdin's projections of the states", "program": "our DFT code", "known_error": "In our tests on 61 crystals, our DFT code and VASP agreed within 0.05 eV on a centre and 1 point on a share nine times in ten, but another choice of orbitals often changes a share by 10 to 60% of itself, and typically moves a centre by 0.1 eV, or by 0.3 for an early metal's d and 0.7 for a metal's p."}, "notes": ["Our DFT code projects the states on free atoms' orbitals, made orthogonal by Löwdin's method, and our own script averages over energy, so counts and shares are approximate.", "A shell's centre is the mean energy of the middle 80% of its filled states, over all its element's atoms, and its marks are the means around their 10% and 90% points. Its count includes its share of the bonds, so a formally empty shell has one too.", "Energies are from the Fermi level, and states are counted down to −12 eV. A shell may have gaps between its marks, so its centre is a mean and needn't be a level. Weight in a distant band can pull a mark far out, and the centre too.", "Densities of states are of both spins, and are converged to about 5%, except beside narrow peaks and in dips. Those at the Fermi level are averaged over about 0.1 eV, so beside a steep edge they take in its tail.", "The rest of the states lies in shells that aren't named, such as most elements' outer s, or in no orbital, as between the atoms. Most metals' empty p shells aren't projected on, so their neighbours' counts and shares take in part of that weight.", "These states are calculated without spin–orbit coupling, which would split Pt 5d."], "caution": "The crystal's structure or ground state is in some doubt; see the notes after the results.", "values": {"filled_shells": {"Pd 4d": {"electrons_per_atom": 9.2, "centre_eV": -2.75, "lower_mark_eV": -5.1, "upper_mark_eV": -0.6}, "Pt 5d": {"electrons_per_atom": 8.9, "centre_eV": -3.26, "lower_mark_eV": -5.7, "upper_mark_eV": -0.6}}, "states_at_the_fermi_level_per_eV_per_atom": 1.34, "mean_states_per_eV_per_atom_in_ranges_from_the_fermi_level": {"−1.5 to 0 eV": 1.5, "−0.3 to 0 eV": 1.49, "0 to 0.3 eV": 1.12, "0 to 1.5 eV": 0.53}, "shares_at_the_fermi_level_percent": {"Pt 5d": 49, "Pd 4d": 45, "the rest": 5}, "states_at_the_fermi_level_per_eV_per_atom_of_its_element": {"Pd 4d": 1.22, "Pt 5d": 1.32}}, "structure": {"origin_choice": 2, "cell": {"a": 2.773, "b": 3.933, "c": 5.548}, "sites": [["Pd", "2a", 0.25, 0.25, 0.1251], ["Pt", "2a", 0.25, 0.25, 0.6237]], "relaxed_in": "r²SCAN", "starting_structure": "a calculated one from the Alexandria database"}, "ground_state": {"method": "r²SCAN", "program": "our DFT code", "energy_above_hull_meV_per_atom": 15, "magnetic_order": "ferromagnetic"}, "notes_on_the_results": {"notes": ["Within 1.5 eV of the Fermi level the density of states, per eV and atom and averaged over about 0.1 eV, is highest (1.82) at −0.40 eV. Within 1.5 eV of the Fermi level it is lowest (0.25) at the upper end of that range.", "The remaining notes are on the crystal's structure and ground state.", "The crystal lies 15 meV per atom above another structure of this formula, one from the Materials Project in space group R-3m.", "DFT often gives a metal weak moments that the real one lacks, so this one's may not be real.", "The moments vanish in a run with spin–orbit coupling, so the magnetic order that is given may exist only without it."]}, "run_times": {"this_property": ["Our DFT code, r²SCAN single point with density of states (4 atoms, 819 k-points, 4,896-point k-mesh for the density of states, spin-polarised): 22 s on 16 vCPUs (Intel Xeon)."]}}